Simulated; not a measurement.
{"formula": "Tl2MgSn2S6", "space_group": "C2/m", "property": "Mössbauer parameters", "of": {"nucleus": "119Sn"}, "method": {"name": "r²SCAN+rVV10", "program": "dft", "known_error": "In our tests its isomer shifts missed 27 measured ones by 0.12 mm/s on average, and its splittings were typically a quarter off, and too large for tin(II)."}, "notes": ["The parameters are for atoms at rest. Velocities are for the γ ray of 23.87 keV. The splitting has the sign of eQVzz, for the excited level's tabulated quadrupole moment Q of −132 mb (Stone, IAEA, INDC(NDS)-0833, 2021).", "The isomer shift is against CaSnO₃ or SnO₂, from the density at the nucleus by a straight line that is fitted to the measured shifts of 27 sites. How well it ranks similar crystals hasn't been tested.", "Spin–orbit coupling is left out, which can move the gradients at and beside Tl and Sn. In our tests it moved some heavy elements' by next to nothing, and Bi's in Bi₂Se₃ by over half.", "The remaining notes are on the crystal's structure and ground state.", "Without spin–orbit coupling, a narrow gap in r²SCAN+rVV10 of a compound of Sb, Te, Hg or Tl can be too wide as well as too narrow."], "structure": {"cell": {"a": 6.469, "b": 11.167, "c": 7.813, "beta": 105.46}, "sites": [["Tl", "4g", 0, 0.1626, 0], ["Mg", "2c", 0, 0, 0.5], ["Sn", "4h", 0, 0.3327, 0.5], ["S", "4i", 0.2802, 0, 0.3116], ["S", "8j", 0.231, 0.1697, 0.6909]], "relaxed_in": "r²SCAN+rVV10", "starting_structure": "a guess, made by putting other elements into another crystal's structure, and relaxing or resizing it with learned potentials"}, "values": {"sites": {"Sn": {"isomer_shift_mm_per_s": 1.09, "quadrupole_splitting_mm_per_s": -0.15, "Vzz_1e21_V_per_m2": 1.79, "asymmetry": 0.31, "Vzz_axis": "at 79° to its shortest bond (to S)"}}}, "ground_state": {"method": "r²SCAN+rVV10", "program": "dft", "energy_above_hull_meV_per_atom": 0, "magnetic_order": "none"}, "notes_on_the_results": {"notes": ["By Löwdin's projections, Sn's valence shell holds 1.16 s and 2.00 p electrons, of which the p orbital along the axis of Vzz holds 0.66 electrons, and the two across it 0.67 each on average. These counts move charge from anions to cations, so they compare only between sites with like neighbours, and to about 0.03 electron. In our tests an imbalance of under 0.2 electron followed the gradient poorly. In a few test crystals an s electron was worth about +3.6 mm/s of shift, and a p electron −0.4."]}, "run_times": {"this_property": ["r²SCAN+rVV10 single point with electric field gradients (11 atoms, 180 k-points): 9 s on 16 vCPUs (AMD EPYC).", "r²SCAN+rVV10 single point (11 atoms, 180 k-points): 11 s on 16 vCPUs (AMD EPYC).", "Together these used 5.3 vCPU-minutes."]}}